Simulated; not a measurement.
{"formula": "Tb7RhI12", "space_group": "R-3", "property": "relaxed structure and formation energy", "method": {"name": "r²SCAN+rVV10", "program": "our DFT code"}, "notes": ["A learned potential took the relaxation's first steps, and DFT finished it. No distortion of lower symmetry was looked for, except any that an order of spins or orbitals brings, so the crystal may be unstable against one.", "The values with spin–orbit coupling rest on a further run, with no atom moved. All the others leave it out. In our tests on six compounds, our DFT code and VASP differed by 0.01 eV per atom on average in the coupling's effect on the formation energy.", "The hull is built from a list of measured and predicted phases of these elements, in the same method. Most of those were relaxed by a learned potential and then loosely by DFT, which in a few left the potential's cell as it was.", "A label such as Tb1 counts that element's sites, in the structure's order.", "Our list of phases has no other structure of this formula, so none was compared.", "Tb is calculated as trivalent, with its 4f electrons held in the core, so their moment and levels are left out. Its PAW file is pslibrary's, regenerated with an added f projector that was set by agreement with VASP.", "Holding 4f in the core leaves false steps in formation energy from one lanthanide to the next. The energy above the hull mostly cancels these steps. A frozen 4f shell overstates the lanthanides' contraction. In our r²SCAN tests against measured cells, insulators' volumes were typically 2% too large with Pr or Nd and 1 to 2% too small with Dy to Tm, against 0.5% too large with Y, La or Lu.", "Its values with spin–orbit coupling are our DFT code's without it, plus the changes that VASP finds in r²SCAN, since our DFT code can't add it with our PAW files that hold 4f electrons in the core."], "caution": "Some of these results are doubtful; see the notes after them.", "structure": {"cell": {"a": 15.436, "c": 10.733}, "sites": [["Tb", "3a", 0, 0, 0], ["Tb", "18f", 0.0442, 0.16, 0.3591], ["Rh", "3b", 0, 0, 0.5], ["I", "18f", 0.016, 0.5876, 0.16], ["I", "18f", 0.0507, 0.1817, 0.8401]], "relaxed_in": "r²SCAN+rVV10", "before_relaxation": {"source": "a calculated one from the Materials Project", "space_group": "R-3", "cell": {"a": 15.646, "c": 10.924}, "sites": [["Tb", "3a", 0, 0, 0], ["Tb", "18f", 0.0433, 0.1586, 0.3619], ["Rh", "3b", 0, 0, 0.5], ["I", "18f", 0.0175, 0.5866, 0.1584], ["I", "18f", 0.0495, 0.1774, 0.8385]]}}, "values": {"formation_energy_eV_per_atom": -1.465, "energy_above_hull_meV_per_atom": 0, "band_gap_eV": 0.13, "gap_is_direct": false, "least_direct_gap_eV": 0.18, "density_g_per_cm3": 6.16, "volume_Å3_per_atom": 36.91, "magnetic_order_without_4f_moments": "none", "formation_energy_with_spin_orbit_eV_per_atom": -1.446, "band_gap_with_spin_orbit_eV": 0.13, "least_direct_gap_with_spin_orbit_eV": 0.18, "dimensions_of_bonding": 3, "is_polar": false, "nearest_neighbours_Å": {"Tb–Rh": 2.68, "Tb–I": 3.04}, "neighbours": {"Tb1": "6 I at 3.04 Å [TbI₆ octahedron]", "Tb2": "1 Rh at 2.68 Å, 5 I at 3.11 to 3.29 Å and 4 Tb (2 at 3.75 and 2 at 3.83 Å)", "Rh": "6 Tb at 2.68 Å [octahedron]", "I1": "3 Tb (1 at 3.11, 1 at 3.14 and 1 at 3.29 Å)", "I2": "3 Tb (1 at 3.04, 1 at 3.19 and 1 at 3.20 Å)"}, "lowest_mixture_of_other_formulas": [{"formula": "Tb6RhI10", "space_group": "P-1", "share_of_atoms": 0.85, "formation_energy_eV_per_atom": -1.458, "structure_is_by_analogy": true}, {"formula": "TbI2", "space_group": "R3m", "share_of_atoms": 0.15, "formation_energy_eV_per_atom": -1.499, "structure_is_from": "Alexandria"}], "energy_above_that_mixture_meV_per_atom": -1}, "notes_on_the_results": {"notes": ["With a gap as narrow as this crystal's, r²SCAN+rVV10 can put the wrong valley lowest, as it does in Ge.", "Through its 6 I, Tb1 shares edges with 6 Tb. Through its 5 I, Tb2 shares edges with 2 Tb, and corners with 6 Tb (Tb–I–Tb 74 to 171°). That count leaves out Rh.", "The formation energy is relative to hcp Tb (taken without spin, though weak 5d moments would lower that metal by about 20 meV per atom in r²SCAN with 4f frozen), fcc Rh and solid I₂.", "The relaxed crystal is itself among the listed phases, one from the Materials Project, and the Materials Project or the COD lists a sample in its space group.", "No moments survive from a start with parallel spins.", "The band gap is indirect, from the zone-boundary point k = (0.5, 0.5, 0) to the zone-boundary point k = (0.5, 0, 0.5). The least direct gap lies at the zone-boundary point k = (0.5, 0, 0.5). Here k is in the reciprocal axes of the conventional cell.", "In VASP's r²SCAN, the gap with spin–orbit coupling is 0.14 eV, against 0.15 eV without it. Spin–orbit coupling changes the gap by at most a third, and on average narrows the direct gaps by under a third of the least one, so the bands are taken not to be inverted by it. Its band edges weren't searched for again with spin–orbit coupling, so its gap with that may be too wide.", "In r²SCAN+rVV10, a gap as narrow as this crystal's is often half the real one, or less."], "on_the_method": {"known_error": "On compounds with a large volume per atom in our tests, it missed measured formation enthalpies by 0.06 eV per atom and volumes by 1.7% on average. Its competing phases and elements may have used any of our builds. Put on one zero, their energies agreed within 0.13 meV per atom in nine of ten, but about one magnetic run in fifty ended in another state."}}, "run_times": {"relaxation_and_ground_state": ["The learned potential PET-OMat, first guess at the structure, which DFT may not use (20 atoms): 10 s on 4 vCPUs (AMD EPYC).", "Our DFT code, r²SCAN+rVV10 single point, 3 runs (20 atoms): from 12 s (4×4×4 k-mesh) to 14 s (3×3×3 k-mesh, spin-polarised) on 16 vCPUs (AMD EPYC), summing to 39 s.", "Our DFT code, r²SCAN+rVV10 single point (20 atoms, 3×3×3 k-mesh, light settings): 15 s on 4 vCPUs (AMD EPYC).", "Our DFT code, r²SCAN+rVV10 relaxation, 2 runs (20 atoms): 17 s (4×4×4 k-mesh, 2 steps) and 20 s (3×3×3 k-mesh, 6 steps) on 16 vCPUs (AMD EPYC).", "Our DFT code, r²SCAN+rVV10 single point with band energies, 3 runs (20 atoms, 28 k-points): from 15 s (bands at 15 k-points) to 28 s (bands at 59 k-points) on 16 vCPUs (AMD EPYC), summing to 69 s."]}}